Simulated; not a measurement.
{"material": "amorphous SiO₂/largely crystalline HfO₂ with an oxide layer of Tb, at 10.9×10¹⁴ cations/cm²", "family": "thinner and thicker dipole layers between amorphous silica and largely crystalline hafnia", "design": {"dopant": "Tb", "codopant": null, "share": 50, "cations": 12}, "added_cations_1e14_per_cm2": {"Tb": 10.88}, "method": "Learned potentials made this structure. NEP89 quenched the two films, and PET-MAD relaxed them, and then, with every mass set to 25 u, melted the middle of the stack at 5000 K, held it at 3200 K for 4.5 ps, cooled it to 1400 K in 9 ps and then to 100 K, and relaxed it. r²SCAN in our DFT code at 500 eV (PAW, Γ point, dipole correction) then relaxed it for up to 12 steps, towards 0.12 eV/Å. Atoms tagged 0 stayed where the potentials put them, and those tagged 2 moved as one body. The undoped stacks' and crystalline oxides' values were calculated beforehand in our DFT code, with the same PAW files. A threshold shift is the vacuum step of a blank, which is the same stack with a layer of HfO₂, less this stack's. The learned potential is poor for open 4f shells, so it melted Y in place of Tb, and only the DFT relaxation tells the two apart. There Tb is trivalent, with its 4f electrons held in the core, so their levels are left out of the gap. The blank's layer has as many cations as this one. What HSE06 adds to the blank is taken from a blank with eight. No cell was tested for whether bonds still join the silica to the hafnia.", "check_against_measurements": "At this dose the method failed its check. With La, Al and Y, mean shifts from the blank were 0.37 V off, where predicting no shift gives 0.29, though the three came out in the measured order. From the stack with no layer, which wasn't the check's zero, they were 0.20 V off. The measured values were interpolated or scaled from other doses, and the other elements and quantities are unchecked at this one. No measured shift was compared for Tb.", "limits": "There is no silicon channel, gate metal or fixed charge, and the layer was put at the interface by hand. The potentials have no explicit long-range electrostatics. PET-MAD's energies favour large dipoles more than r²SCAN's do, so it probably exaggerates differences between layers. The slab's free faces can set its gap. The melt's height is fixed by an assumed volume for each oxide, which the added thickness mostly repeats.", "note": "This is one small glass. Its step scatters from glass to glass by 0.6 to 1.2 V, depending on the layer, so only the mean of many is a prediction. A state's shares are as our DFT code divides it among the atoms, and another division would give other shares.", "caution": "Some of these results are doubtful; see the notes after them.", "zero_of_the_shifts": "The blank only adds HfO₂ to HfO₂, which should shift nothing, yet its vacuum step lies 0.41 ± 0.05 V from that of the stack with no layer, for an unknown cause. So the zero of these shifts is unsure by about that much, and those from the blank were mostly more negative than the measured ones.", "threshold_shift_of_all_cells_V": {"mean": -0.633, "standard_error": 0.089, "cells": 128, "mean_from_the_stack_with_no_layer": -0.223}, "r2SCAN": {"vacuum_step_hafnia_less_silica_eV": -0.815, "slab_gap_eV": 4.191, "highest_filled_state_shares": {"O": 0.95, "Si": 0.0, "Hf": 0.0, "Tb": 0.05}, "lowest_empty_state_shares": {"O": 0.4, "Si": 0.0, "Hf": 0.6, "Tb": 0.0}, "threshold_shift_V": -1.272, "largest_force_left_eV_per_angstrom": 0.117, "dopants": {"Tb": {"effective_coordination_number": 5.06, "oxygen_bond_angstrom": 2.259, "share_of_its_oxygens_on_Si": 0.44, "share_of_its_oxygens_on_Hf": 0.36}}, "Si_O_Si_bridges": 43, "oxygens_on_one_Si": 11, "O_O_bonds": 0}, "structure_from_the_learned_potentials": {"cell_angstrom": [10.5, 10.5, 31.0], "elements": "O O Si O Si O O O O O Si Si O O O O O O O Si O O Si O O O O O Si O O O O Si O Si O Si O O Si O O O Si O O O Si O Si Si Si Si Si O O O O O O O O O Si Si Si Si O Si O Si O O O Hf O O O O O O O Hf Hf O O O O O Hf Hf O O O O O O Hf Hf O O Hf O Hf O O Hf Hf O Hf Hf O O Hf O Hf O O Hf O O O O O O Hf O Hf O O Hf O O O Hf O Hf Hf O O Hf Hf O O O O O Tb Tb O O Tb O Tb O O O Tb O Tb O Tb O Tb Tb Tb O Tb Tb O O O O", "tags": "111011001000011111000100110010101011101010011011010000000011000001111111212212121112222111212211112111111221122112221222212122221122111211222112111111111111111111111111111111", "positions_angstrom": [[3.285, 5.808, 12.179], [10.176, 4.62, 9.678], [1.298, 0.675, 9.53], [2.556, 7.418, 8.916], [2.556, 1.939, 12.214], [9.174, 1.792, 13.816], [2.048, 0.667, 8.089], [3.734, 3.728, 6.155], [1.309, 9.62, 10.026], [0.396, 8.59, 7.871], [4.088, 7.032, 8.566], [5.14, 9.681, 7.036], [4.251, 5.845, 7.478], [2.007, 1.293, 13.59], [6.712, 1.85, 13.045], [8.203, 4.015, 12.574], [0.216, 7.237, 10.086], [0.622, 5.5, 11.98], [7.866, 5.01, 7.766], [4.957, 4.532, 6.84], [5.914, 10.472, 8.238], [8.214, 10.48, 9.508], [1.022, 4.642, 8.729], [4.654, 8.32, 7.776], [5.751, 4.202, 12.364], [6.498, 8.765, 10.386], [7.579, 8.41, 8.067], [7.849, 2.363, 8.506], [8.604, 6.019, 15.846], [9.134, 9.117, 5.994], [2.013, 3.506, 12.311], [1.551, 3.405, 7.817], [7.083, 4.351, 10.127], [1.189, 8.236, 9.219], [10.17, 8.912, 13.503], [10.106, 5.883, 10.738], [4.755, 8.421, 12.255], [7.139, 3.821, 8.586], [0.668, 8.078, 18.357], [9.204, 5.132, 5.623], [2.138, 4.968, 11.531], [6.347, 9.361, 5.961], [3.873, 10.435, 6.363], [2.175, 4.862, 9.883], [5.369, 8.741, 13.752], [7.524, 7.031, 5.88], [6.452, 6.485, 11.984], [2.017, 1.433, 10.76], [2.306, 0.413, 6.505], [4.193, 1.951, 12.072], [7.704, 5.474, 6.218], [7.001, 9.549, 9.061], [0.225, 5.644, 6.011], [2.143, 3.384, 6.275], [7.676, 8.526, 6.442], [5.615, 3.677, 8.057], [6.231, 4.824, 5.811], [2.024, 1.841, 5.772], [4.862, 6.799, 9.951], [8.61, 1.932, 11.128], [0.423, 7.21, 5.555], [0.58, 5.734, 7.605], [1.295, 9.807, 5.84], [1.266, 4.502, 5.446], [0.193, 8.676, 6.28], [5.611, 7.619, 11.131], [7.18, 4.974, 11.628], [8.762, 1.481, 9.584], [8.652, 6.112, 11.366], [8.249, 2.393, 12.631], [4.602, 3.08, 14.369], [5.306, 2.745, 12.956], [9.213, 6.98, 23.719], [3.966, 0.046, 21.817], [7.463, 9.732, 25.493], [5.716, 8.443, 25.113], [7.811, 2.586, 17.991], [2.217, 4.46, 23.529], [5.372, 8.025, 20.512], [3.967, 2.05, 25.552], [2.139, 5.579, 19.61], [0.491, 3.762, 16.528], [2.261, 5.114, 14.991], [9.219, 3.201, 25.117], [0.464, 0.616, 24.018], [5.721, 4.451, 23.532], [0.469, 2.05, 25.546], [1.952, 2.916, 19.582], [0.455, 0.428, 21.91], [5.57, 2.853, 19.406], [9.214, 8.444, 25.111], [9.153, 9.589, 21.4], [3.96, 9.734, 25.487], [7.464, 7.292, 25.54], [9.661, 6.292, 17.039], [2.556, 8.127, 20.315], [3.63, 2.872, 17.446], [7.549, 0.472, 21.915], [7.465, 5.861, 24.013], [7.526, 1.757, 19.774], [9.267, 0.472, 19.848], [5.953, 1.494, 16.106], [5.865, 9.785, 21.394], [0.519, 3.113, 21.767], [2.123, 9.686, 21.458], [3.962, 7.294, 25.539], [3.965, 4.489, 25.485], [2.195, 4.252, 21.303], [0.447, 1.712, 20.31], [0.46, 9.735, 25.483], [3.963, 5.863, 24.013], [7.33, 7.034, 20.234], [7.483, 5.632, 21.833], [7.469, 2.048, 25.554], [3.965, 0.616, 24.025], [0.466, 4.49, 25.48], [3.971, 6.732, 19.908], [5.719, 9.702, 23.534], [2.216, 6.982, 23.715], [5.719, 3.198, 25.119], [2.218, 1.73, 23.731], [5.72, 5.542, 19.741], [5.714, 6.976, 23.722], [7.478, 8.456, 21.683], [2.212, 9.706, 23.529], [9.217, 4.455, 23.53], [2.218, 3.202, 25.115], [5.718, 1.727, 23.738], [3.752, 1.851, 19.218], [7.42, 3.159, 21.273], [9.216, 1.73, 23.733], [7.466, 0.613, 24.026], [0.485, 5.66, 21.793], [1.982, 0.332, 19.766], [3.88, 3.059, 21.275], [2.214, 8.446, 25.108], [6.142, 0.312, 19.746], [5.617, 4.144, 21.237], [0.464, 5.865, 24.007], [7.469, 4.488, 25.488], [9.209, 9.705, 23.532], [9.23, 4.349, 21.405], [0.442, 7.082, 20.099], [0.465, 7.294, 25.535], [9.242, 5.654, 19.803], [10.347, 1.377, 9.263], [7.591, 4.882, 16.442], [0.41, 8.446, 21.583], [4.225, 5.363, 14.077], [9.328, 4.179, 17.912], [9.369, 5.675, 14.458], [3.85, 7.365, 17.97], [3.766, 1.048, 15.728], [9.511, 3.042, 19.798], [9.087, 8.448, 17.549], [3.937, 0.352, 17.927], [7.817, 7.407, 15.567], [3.905, 5.614, 21.757], [0.288, 0.02, 14.649], [9.017, 10.122, 16.061], [7.279, 0.387, 14.928], [5.065, 7.403, 14.651], [2.506, 4.718, 17.135], [4.895, 10.053, 14.557], [5.933, 3.364, 17.1], [5.709, 6.995, 16.758], [8.628, 7.608, 13.322], [1.936, 10.186, 16.085], [2.485, 9.232, 17.964], [0.496, 4.184, 14.354], [4.684, 5.155, 16.406], [7.153, 7.57, 18.286], [9.107, 8.168, 19.868], [6.973, 9.053, 13.561]]}, "structure_after_r2SCAN": {"cell_angstrom": [10.5, 10.5, 31.0], "elements": "O O Si O Si O O O O O Si Si O O O O O O O Si O O Si O O O O O Si O O O O Si O Si O Si O O Si O O O Si O O O Si O Si Si Si Si Si O O O O O O O O O Si Si Si Si O Si O Si O O O Hf O O O O O O O Hf Hf O O O O O Hf Hf O O O O O O Hf Hf O O Hf O Hf O O Hf Hf O Hf Hf O O Hf O Hf O O Hf O O O O O O Hf O Hf O O Hf O O O Hf O Hf Hf O O Hf Hf O O O O O Tb Tb O O Tb O Tb O O O Tb O Tb O Tb O Tb Tb Tb O Tb Tb O O O O", "tags": "111011001000011111000100110010101011101010011011010000000011000001111111212212121112222111212211112111111221122112221222212122221122111211222112111111111111111111111111111111", "positions_angstrom": [[3.272, 6.005, 12.04], [10.18, 4.588, 9.666], [1.28, 0.67, 9.509], [2.556, 7.418, 8.916], [2.6, 2.044, 12.096], [9.183, 1.903, 13.723], [2.048, 0.667, 8.089], [3.734, 3.728, 6.155], [1.313, 9.624, 10.027], [0.396, 8.59, 7.871], [4.088, 7.032, 8.566], [5.14, 9.681, 7.036], [4.251, 5.845, 7.478], [2.053, 1.454, 13.486], [6.723, 1.927, 12.886], [8.19, 4.102, 12.53], [0.199, 7.241, 10.054], [0.623, 5.523, 11.906], [7.866, 5.01, 7.766], [4.957, 4.532, 6.84], [5.914, 10.472, 8.238], [8.186, 10.489, 9.563], [1.022, 4.642, 8.729], [4.654, 8.32, 7.776], [5.734, 4.278, 12.249], [6.504, 8.75, 10.364], [7.579, 8.41, 8.067], [7.849, 2.363, 8.506], [8.67, 6.204, 15.57], [9.134, 9.117, 5.994], [2.133, 3.626, 12.209], [1.551, 3.405, 7.817], [7.084, 4.363, 10.102], [1.189, 8.236, 9.219], [10.145, 9.128, 13.236], [10.088, 5.882, 10.679], [4.676, 8.47, 12.125], [7.139, 3.821, 8.586], [0.783, 8.182, 18.063], [9.204, 5.132, 5.623], [2.17, 5.087, 11.446], [6.347, 9.361, 5.961], [3.873, 10.435, 6.363], [2.199, 4.916, 9.818], [5.341, 8.852, 13.585], [7.524, 7.031, 5.88], [6.451, 6.542, 11.963], [1.971, 1.506, 10.699], [2.306, 0.413, 6.505], [4.227, 2.008, 11.903], [7.704, 5.474, 6.218], [7.001, 9.549, 9.061], [0.225, 5.644, 6.011], [2.143, 3.384, 6.275], [7.676, 8.526, 6.442], [5.615, 3.677, 8.057], [6.231, 4.824, 5.811], [2.024, 1.841, 5.772], [4.898, 6.762, 9.911], [8.695, 2.021, 11.069], [0.423, 7.21, 5.555], [0.58, 5.734, 7.605], [1.295, 9.807, 5.84], [1.266, 4.502, 5.446], [0.193, 8.676, 6.28], [5.582, 7.631, 11.087], [7.176, 5.04, 11.571], [8.767, 1.48, 9.556], [8.621, 6.143, 11.243], [8.26, 2.489, 12.541], [4.6, 3.148, 14.215], [5.314, 2.808, 12.815], [9.337, 7.184, 23.36], [4.091, 0.26, 21.419], [7.588, 9.937, 25.133], [5.84, 8.648, 24.754], [7.898, 2.719, 17.657], [2.342, 4.664, 23.17], [5.486, 8.174, 20.223], [4.092, 2.254, 25.192], [2.257, 5.733, 19.286], [0.557, 3.817, 16.3], [2.282, 5.249, 14.801], [9.344, 3.405, 24.758], [0.589, 0.82, 23.659], [5.846, 4.656, 23.173], [0.593, 2.254, 25.187], [2.05, 3.092, 19.251], [0.573, 0.621, 21.559], [5.672, 2.938, 19.127], [9.338, 8.649, 24.752], [9.278, 9.765, 21.058], [4.085, 9.938, 25.128], [7.589, 7.496, 25.18], [9.75, 6.432, 16.741], [2.691, 8.283, 20.02], [3.704, 2.96, 17.182], [7.668, 0.676, 21.545], [7.589, 6.065, 23.654], [7.643, 1.893, 19.45], [9.404, 0.6, 19.479], [5.998, 1.573, 15.87], [5.985, 9.961, 21.032], [0.622, 3.285, 21.425], [2.241, 9.868, 21.111], [4.087, 7.498, 25.18], [4.089, 4.694, 25.125], [2.299, 4.414, 20.979], [0.549, 1.881, 19.957], [0.585, 9.939, 25.124], [4.088, 6.067, 23.654], [7.433, 7.211, 19.947], [7.605, 5.806, 21.494], [7.594, 2.252, 25.194], [4.09, 0.82, 23.666], [0.591, 4.695, 25.121], [4.094, 6.887, 19.604], [5.843, 9.907, 23.175], [2.34, 7.187, 23.356], [5.844, 3.402, 24.76], [2.342, 1.934, 23.371], [5.836, 5.681, 19.39], [5.839, 7.18, 23.363], [7.592, 8.653, 21.369], [2.337, 9.91, 23.17], [9.342, 4.659, 23.17], [2.342, 3.406, 24.756], [5.843, 1.931, 23.378], [3.831, 1.961, 18.941], [7.526, 3.339, 20.94], [9.34, 1.935, 23.374], [7.591, 0.817, 23.667], [0.613, 5.835, 21.466], [2.071, 0.489, 19.419], [3.975, 3.228, 20.967], [2.338, 8.65, 24.749], [6.347, 0.376, 19.343], [5.723, 4.294, 20.905], [0.589, 6.069, 23.648], [7.594, 4.693, 25.128], [9.334, 9.91, 23.173], [9.33, 4.501, 21.068], [0.563, 7.23, 19.814], [0.59, 7.499, 25.176], [9.382, 5.786, 19.477], [10.329, 1.329, 9.178], [7.594, 5.12, 16.171], [0.541, 8.642, 21.26], [4.254, 5.477, 13.92], [9.386, 4.328, 17.614], [9.419, 5.833, 14.19], [3.98, 7.494, 17.684], [3.774, 1.195, 15.499], [9.579, 3.17, 19.488], [9.215, 8.608, 17.294], [4.056, 0.468, 17.682], [7.914, 7.613, 15.309], [4.027, 5.776, 21.422], [0.321, 0.175, 14.462], [9.1, 10.289, 15.869], [7.342, 0.455, 14.743], [5.111, 7.518, 14.502], [2.553, 4.815, 16.956], [4.847, 10.164, 14.342], [5.98, 3.46, 16.823], [5.849, 7.029, 16.542], [8.63, 7.784, 13.066], [1.977, 10.306, 15.858], [2.615, 9.324, 17.669], [0.532, 4.29, 14.153], [4.694, 5.241, 16.184], [7.277, 7.764, 18.021], [9.233, 8.287, 19.605], [6.931, 9.174, 13.333]]}, "notes_on_the_results": {"known_limit": "Where our DFT code holds a lanthanide's 4f shell in the core, it uses pslibrary's PAW files with an added f projector. That projector was set by agreement with VASP, so a repeat in VASP isn't wholly independent. "}, "run_times": ["melt and quench of 2 cells with the learned potential PET-MAD, 64 runs (174 atoms): 2,714 to 5,619 s each on 4 vCPUs (AMD EPYC, Intel Xeon).", "r²SCAN relaxation in our DFT code, 128 runs (174 atoms): 144 to 793 s each on 16 vCPUs (AMD EPYC, Intel Xeon).", "HSE06 single point in our DFT code, 4 runs (174 atoms): 538 to 1,112 s each on 16 vCPUs (AMD EPYC, Intel Xeon)."]}